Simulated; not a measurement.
{"formula": "LaNi6In6", "space_group": "Immm", "property": "Bader charges", "method": {"name": "r²SCAN, with Bader's analysis of the density", "program": "our DFT code", "known_error": "In our tests on over 100 crystals, our DFT code's and VASP's mean charges of an element differed by 0.01 e in the median, and by about 0.3 e at most, in perchlorates, where our DFT code's match a calculation with all the electrons."}, "notes": ["Sites are numbered by element in the order of the structure's list, and are given only where an element's atoms differ by 0.05 e or more.", "A Bader charge is not an oxidation state: in a salt it's usually smaller, and in an alloy it also counts how the atoms share the space.", "Our own script averages the atoms' charges, and gives any maximum of the density on a bond between two like atoms of a non-metal or metalloid to those atoms.", "Electrons between the atoms, as in an electride, count as an atom's unless the density has a maximum there."], "caution": "The crystal's structure or ground state is in some doubt; see the notes after the results.", "structure": {"cell": {"a": 5.287, "b": 8.997, "c": 9.224}, "sites": [["La", "2a", 0, 0, 0], ["Ni", "4h", 0, 0.2627, 0.5], ["Ni", "8k", 0.25, 0.25, 0.25], ["In", "4g", 0, 0.336, 0], ["In", "4i", 0, 0, 0.3448], ["In", "4j", 0.5, 0, 0.1862]], "relaxed_in": "r²SCAN", "starting_structure": "a calculated one from the Alexandria database"}, "values": {"mean_charges_e": {"La": 1.33, "Ni": -0.36, "In": 0.14}, "charges_of_unlike_sites_e": {"In1": 0.12, "In2": 0.19, "In3": 0.1}, "mean_basin_volumes_Å3": {"La": 20.6, "Ni": 14.4, "In": 18.8}}, "ground_state": {"method": "r²SCAN", "program": "our DFT code", "energy_above_hull_meV_per_atom": 79, "magnetic_order": "antiferromagnetic", "kind_of_order_is_decided_in_this_method": false}, "notes_on_the_results": {"notes": ["The remaining notes are on the crystal's structure and ground state.", "The magnetic order is undecided, since the lowest states are too close to rank with confidence. Only some starts reach its moments, and DFT often gives such a metal moments that the real one lacks, so this one's may not be real."]}, "run_times": {"this_property": ["Our DFT code, r²SCAN single point with Bader charges (26 atoms, 250 k-points, spin-polarised): 77 s on 16 vCPUs (AMD EPYC)."]}}